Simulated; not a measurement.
{"formula": "Tl3Cu3Ta2S8", "space_group": "C2", "property": "infrared spectrum", "method": {"name": "r²SCAN+rVV10, from the harmonic vibrations at Γ and the Born charges, with the response to a field in r²SCAN", "program": "dft", "known_error": "In our tests of r²SCAN on 200 measured infrared and Raman lines of 41 crystals, half of the frequencies were within 1.6% and nine in ten within 7%, soft ones worst, but no intensity was compared with a measurement."}, "notes": ["By symmetry, the optical modes are 22A + 23B, seen in both Raman and infrared spectra.", "Only a few kinds of bond are examined in naming a mode's motion, so it may also stretch others.", "The lines are at their harmonic, transverse frequencies. Stability away from Γ wasn't calculated. Intensities are areas, averaged over directions and for a mole of the formula as it's written. A relative one has the largest as 100. Brackets give the direction of the field that is absorbed. Only the main shares of the kinetic energy are given.", "The values leave out spin–orbit coupling.", "The remaining notes are on the crystal's structure and ground state.", "r²SCAN+rVV10 puts Cu's and Ag's filled d levels too high, so such a compound's gap is typically 0.6 to 1.1 eV too narrow, and can close.", "With spin–orbit coupling a gap in r²SCAN+rVV10 is usually too narrow, so it needn't be nearer the real one than the gap without."], "values": {"infrared_active_lines": 45, "strongest_line_cm-1": 406, "its_intensity_km_per_mol": 472, "total_intensity_km_per_mol": 2567, "highest_polar_longitudinal_frequency_cm-1": 440, "lines": [{"frequency_cm-1": 23, "symmetry": "B (⊥ b)", "relative_intensity": 0, "raman_active": true, "kinetic_energy": "Tl 95%"}, {"frequency_cm-1": 28, "symmetry": "B (⊥ b)", "relative_intensity": 3, "raman_active": true, "kinetic_energy": "Tl 83%"}, {"frequency_cm-1": 28, "symmetry": "A (∥ b)", "relative_intensity": 5, "raman_active": true, "kinetic_energy": "Tl 83%"}, {"frequency_cm-1": 30, "symmetry": "A (∥ b)", "relative_intensity": 0, "raman_active": true, "kinetic_energy": "Tl 91%"}, {"frequency_cm-1": 32, "symmetry": "A (∥ b)", "relative_intensity": 7, "raman_active": true, "kinetic_energy": "Tl 80%"}, {"frequency_cm-1": 36, "symmetry": "A (∥ b)", "relative_intensity": 4, "raman_active": true, "kinetic_energy": "Tl 72%"}, {"frequency_cm-1": 42, "symmetry": "B (⊥ b)", "relative_intensity": 13, "raman_active": true, "kinetic_energy": "Tl 74%"}, {"frequency_cm-1": 44, "symmetry": "B (⊥ b)", "relative_intensity": 12, "raman_active": true, "kinetic_energy": "Tl 65%"}, {"frequency_cm-1": 52, "symmetry": "B (⊥ b)", "relative_intensity": 12, "raman_active": true, "kinetic_energy": "Tl 68%, Cu 15%"}, {"frequency_cm-1": 54, "symmetry": "B (⊥ b)", "relative_intensity": 0, "raman_active": true, "kinetic_energy": "Ta 46%, S 27%, Cu 16%"}, {"frequency_cm-1": 62, "symmetry": "A (∥ b)", "relative_intensity": 0, "raman_active": true, "kinetic_energy": "Ta 31%, Cu 25%, Tl 24%"}, {"frequency_cm-1": 70, "symmetry": "B (⊥ b)", "relative_intensity": 16, "raman_active": true, "kinetic_energy": "Cu 42%, S 33%, Tl 15%"}, {"frequency_cm-1": 80, "symmetry": "A (∥ b)", "relative_intensity": 0, "raman_active": true, "kinetic_energy": "Cu 58%, S 24%, Ta 17%"}, {"frequency_cm-1": 83, "symmetry": "A (∥ b)", "relative_intensity": 1, "raman_active": true, "kinetic_energy": "Cu 54%, Ta 25%, S 21%"}, {"frequency_cm-1": 92, "symmetry": "B (⊥ b)", "relative_intensity": 1, "raman_active": true, "kinetic_energy": "Cu 52%, Ta 26%, S 21%"}, {"frequency_cm-1": 94, "symmetry": "B (⊥ b)", "relative_intensity": 0, "raman_active": true, "kinetic_energy": "Cu 61%, S 22%, Ta 17%"}, {"frequency_cm-1": 99, "symmetry": "A (∥ b)", "relative_intensity": 0, "raman_active": true, "kinetic_energy": "Cu 54%, S 32%"}, {"frequency_cm-1": 106, "symmetry": "A (∥ b)", "relative_intensity": 0, "raman_active": true, "kinetic_energy": "Ta 56%, S 22%, Cu 22%"}, {"frequency_cm-1": 126, "symmetry": "B (⊥ b)", "relative_intensity": 15, "raman_active": true, "kinetic_energy": "S 75%"}, {"frequency_cm-1": 130, "symmetry": "A (∥ b)", "relative_intensity": 0, "raman_active": true, "kinetic_energy": "S 77%"}, {"frequency_cm-1": 162, "symmetry": "B (⊥ b)", "relative_intensity": 8, "raman_active": true, "kinetic_energy": "S 87%"}, {"frequency_cm-1": 168, "symmetry": "A (∥ b)", "relative_intensity": 0, "raman_active": true, "kinetic_energy": "S 95%"}, {"frequency_cm-1": 171, "symmetry": "B (⊥ b)", "relative_intensity": 0, "raman_active": true, "kinetic_energy": "S 42%, Cu 39%, Ta 19%"}, {"frequency_cm-1": 186, "symmetry": "A (∥ b)", "relative_intensity": 0, "raman_active": true, "kinetic_energy": "Cu 60%, Ta 22%, S 18%"}, {"frequency_cm-1": 186, "symmetry": "B (⊥ b)", "relative_intensity": 0, "raman_active": true, "kinetic_energy": "Cu 67%, S 17%, Ta 16%"}, {"frequency_cm-1": 193, "symmetry": "B (⊥ b)", "relative_intensity": 4, "raman_active": true, "kinetic_energy": "S 62%, Cu 33%", "motion": "stretches Cu–S"}, {"frequency_cm-1": 198, "symmetry": "B (⊥ b)", "relative_intensity": 5, "raman_active": true, "kinetic_energy": "S 65%, Cu 33%", "motion": "stretches Cu–S"}, {"frequency_cm-1": 199, "symmetry": "A (∥ b)", "relative_intensity": 0, "raman_active": true, "kinetic_energy": "S 80%, Cu 19%", "motion": "stretches Cu–S"}, {"frequency_cm-1": 201, "symmetry": "A (∥ b)", "relative_intensity": 0, "raman_active": true, "kinetic_energy": "S 85%", "motion": "stretches Cu–S"}, {"frequency_cm-1": 225, "symmetry": "A (∥ b)", "relative_intensity": 6, "raman_active": true, "kinetic_energy": "S 76%, Cu 21%", "motion": "stretches Cu–S"}, {"frequency_cm-1": 232, "symmetry": "B (⊥ b)", "relative_intensity": 2, "raman_active": true, "kinetic_energy": "S 79%, Cu 16%", "motion": "stretches Cu–S"}, {"frequency_cm-1": 241, "symmetry": "B (⊥ b)", "relative_intensity": 8, "raman_active": true, "kinetic_energy": "S 80%, Cu 19%", "motion": "stretches Cu–S"}, {"frequency_cm-1": 241, "symmetry": "A (∥ b)", "relative_intensity": 4, "raman_active": true, "kinetic_energy": "S 89%", "motion": "stretches Cu–S"}, {"frequency_cm-1": 252, "symmetry": "A (∥ b)", "relative_intensity": 17, "raman_active": true, "kinetic_energy": "S 80%, Cu 17%", "motion": "stretches Cu–S"}, {"frequency_cm-1": 258, "symmetry": "B (⊥ b)", "relative_intensity": 0, "raman_active": true, "kinetic_energy": "S 83%, Cu 15%", "motion": "stretches Cu–S"}, {"frequency_cm-1": 271, "symmetry": "B (⊥ b)", "relative_intensity": 2, "raman_active": true, "kinetic_energy": "S 89%", "motion": "stretches Cu–S"}, {"frequency_cm-1": 280, "symmetry": "A (∥ b)", "relative_intensity": 0, "raman_active": true, "kinetic_energy": "S 98%", "motion": "stretches Cu–S"}, {"frequency_cm-1": 401, "symmetry": "B (⊥ b)", "relative_intensity": 57, "raman_active": true, "kinetic_energy": "S 81%, Ta 17%", "motion": "stretches Ta–S"}, {"frequency_cm-1": 403, "symmetry": "A (∥ b)", "relative_intensity": 57, "raman_active": true, "kinetic_energy": "S 81%, Ta 18%", "motion": "stretches Ta–S"}, {"frequency_cm-1": 406, "symmetry": "B (⊥ b)", "relative_intensity": 100, "raman_active": true, "kinetic_energy": "S 81%, Ta 18%", "motion": "stretches Ta–S"}, {"frequency_cm-1": 412, "symmetry": "A (∥ b)", "relative_intensity": 55, "raman_active": true, "kinetic_energy": "S 82%, Ta 17%", "motion": "stretches Ta–S"}, {"frequency_cm-1": 418, "symmetry": "B (⊥ b)", "relative_intensity": 44, "raman_active": true, "kinetic_energy": "S 84%, Ta 15%", "motion": "stretches Ta–S"}, {"frequency_cm-1": 419, "symmetry": "A (∥ b)", "relative_intensity": 43, "raman_active": true, "kinetic_energy": "S 87%", "motion": "stretches Ta–S"}, {"frequency_cm-1": 433, "symmetry": "B (⊥ b)", "relative_intensity": 28, "raman_active": true, "kinetic_energy": "S 95%", "motion": "stretches Ta–S"}, {"frequency_cm-1": 438, "symmetry": "A (∥ b)", "relative_intensity": 8, "raman_active": true, "kinetic_energy": "S 92%", "motion": "stretches Ta–S"}]}, "structure": {"cell": {"a": 19.234, "b": 5.514, "c": 7.237, "beta": 96.31}, "sites": [["Tl", "2a", 0, 0, 0], ["Tl", "4c", 0.1785, 0.5091, 0.2071], ["Cu", "2b", 0, 0.747, 0.5], ["Cu", "4c", 0.1263, 0.2452, 0.6808], ["Ta", "4c", 0.1317, 0.7449, 0.6911], ["S", "4c", 0.0383, 0.5094, 0.7564], ["S", "4c", 0.0945, 0.9798, 0.436], ["S", "4c", 0.1663, 1.0016, 0.9319], ["S", "4c", 0.2191, 0.4918, 0.6293]], "relaxed_in": "r²SCAN+rVV10", "starting_structure": "a calculated one from the Materials Project"}, "ground_state": {"method": "r²SCAN+rVV10", "program": "dft", "energy_above_hull_meV_per_atom": 0, "magnetic_order": "none"}, "notes_on_the_results": {"notes": ["The Born charges, as means over directions and each element's atoms, are 2.14 for Tl, 0.23 for Cu, 2.39 for Ta and −1.49 for S. A line's dipole needn't follow from the mean Born charges, since their principal values run from 1.68 to 3.07 for Tl, from −0.21 to 0.52 for Cu, from 1.55 to 3.35 for Ta and from −2.90 to −0.53 for S."]}, "run_times": {"this_property": ["r²SCAN+rVV10 finite-difference Γ-point phonons with their ground state (16 atoms, 48 k-points): 3.0 min on 16 vCPUs (AMD EPYC).", "r²SCAN DFPT permittivity and Born charges with their ground state (16 atoms, 48 k-points, further k-points of its own for the field's response): 37 s on 16 vCPUs (AMD EPYC).", "Together these used 58 vCPU-minutes."]}}